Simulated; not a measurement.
{"formula": "KLiMgS2", "space_group": "C2/m", "property": "effective masses", "method": {"name": "r²SCAN without spin–orbit coupling or phonons, as the bare bands' conductivity masses, averaged over each edge's carriers at 300 K", "program": "The DFT code and BoltzTraP2 26.3.1", "known_error": "We have no test on bands as narrow as its holes', whose masses depend strongly on the functional, and whose real carriers often hop as small polarons, while in our tests the electrons' masses of 12 semiconductors were 8% off HSE06's."}, "notes": ["A carrier's mass is the harmonic mean over directions.", "The distance to the next band is the least at one k-point, among the states within 0.1 eV of the edge.", "The remaining notes are on the crystal's structure and ground state.", "The gap in r²SCAN is typically 20 to 30% too narrow, by our tests."], "structure": {"cell": {"a": 13.087, "b": 4.123, "c": 8.89, "beta": 99.12}, "sites": [["K", "4i", 0.1626, 0, 0.1583], ["Li", "4i", 0.1853, 0, 0.5553], ["Mg", "4i", 0.4441, 0, 0.3254], ["S", "4i", 0.1234, 0, 0.802], ["S", "4i", 0.3722, 0, 0.5722]], "relaxed_in": "r²SCAN", "starting_structure": "a calculated one from the Alexandria database"}, "values": {"electron_mass_mₑ": 0.4, "electron_masses_by_direction_mₑ": {"along b": 0.36, "at 12° from c": 0.38, "at 12° from the normal to the bc plane": 0.49}, "electron_density_of_states_mass_mₑ": 0.4, "effective_density_of_conduction_states_at_300_K_per_cm3": 6.2e+18, "conduction_bottom_at": "Γ", "distance_to_the_next_conduction_band_eV": 1.52, "hole_mass_mₑ": 3.2, "hole_masses_by_direction_mₑ": {"at 18° from a": 1.9, "along b": 3.2, "at 18° from the normal to the ab plane": 8.6}, "hole_density_of_states_mass_mₑ": 5.5, "effective_density_of_valence_states_at_300_K_per_cm3": 3.2e+20, "valence_top_at": "Γ", "distance_to_the_next_valence_band_eV": 0.0}, "ground_state": {"method": "r²SCAN", "program": "dft", "energy_above_hull_meV_per_atom": 5, "magnetic_order": "none"}, "notes_on_the_results": {"notes": ["The remaining notes are on the crystal's structure and ground state.", "The crystal lies 5 meV per atom above another structure of this formula, one from Alexandria in space group I-4m2."]}, "run_times": {"this_property": ["r²SCAN single point with band energies, 2 runs (10 atoms, 48 k-points): 14 s (bands at 39 k-points) and 19 s (bands at 64 k-points) on 4 vCPUs (Intel Xeon).", "r²SCAN single point with band energies, 4 runs (10 atoms, 48 k-points): from 8 s (bands at 263 k-points) to 18 s (bands at 320 k-points) on 16 vCPUs (Intel Xeon), summing to 49 s.", "BoltzTraP2, band interpolation and Boltzmann transport (10 atoms, 6 bands, 624 irreducible k-points): 26 s on 4 vCPUs (AMD EPYC).", "Together these used 17 vCPU-minutes."]}}